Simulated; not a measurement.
{"formula": "AgCuZnSiTe4", "space_group": "I-4", "property": "Pockels effect", "method": {"name": "r²SCAN perturbation theory for χ⁽²⁾, the Raman tensors and the Born charges, and r²SCAN+rVV10 finite displacements for the vibrations at Γ, in a clamped cell at 0 K and at low optical frequency", "program": "The DFT code, with our own scripts for combining those by Veithen, Gonze and Ghosez's formula", "known_error": "The error of these figures isn't known, since our tests against measurement counted no such run."}, "notes": ["Copper's filled 3d levels lie too high in r²SCAN, which often makes the gap far too narrow, so the electrons' response may be several times too large.", "If spin–orbit coupling, which this response leaves out, makes the real gap narrower than r²SCAN's is without it, the electrons' response is probably larger, and if it closes or inverts the gap these values don't hold.", "The remaining notes are on the crystal's structure and ground state.", "The ground state's two gaps alone don't show whether spin–orbit coupling has inverted the bands.", "r²SCAN+rVV10 puts Cu's and Ag's filled d levels too high, so such a compound's gap is typically 0.6 to 1.1 eV too narrow, and can close.", "With spin–orbit coupling a gap in r²SCAN+rVV10 is usually too narrow, unless the bands are inverted, so it needn't be nearer the real one than the gap without."], "caution": "Some of these results are doubtful; see the notes after them.", "values": {"largest_r_pm_per_V": null, "largest_n3r_pm_per_V": null, "largest_n3r_over_the_permittivity_along_the_field_pm_per_V": null}, "structure": {"cell": {"a": 6.038, "c": 12.176}, "sites": [["Ag", "2a", 0, 0, 0], ["Cu", "2b", 0, 0, 0.5], ["Zn", "2c", 0, 0.5, 0.25], ["Si", "2d", 0, 0.5, 0.75], ["Te", "8g", 0.228, 0.2461, 0.6266]], "relaxed_in": "r²SCAN+rVV10", "starting_structure": "a calculated one from the Open Quantum Materials Database"}, "ground_state": {"method": "r²SCAN+rVV10", "program": "dft", "energy_above_hull_meV_per_atom": 28, "magnetic_order": "none"}, "notes_on_the_results": {"notes": ["This run failed a check, so its figures are only in these notes, as calculated, and aren't given as values. In r²SCAN+rVV10 the least direct gap is only 0.46 eV, under our limit of 0.7 eV, below which a response of third order depends strongly on the gap, and may not be converged.", "The electrons' response keeps r²SCAN's own gap, which is about 0.5 eV on its k-mesh, though a mesh can miss the band edges. The cell is clamped, as above its acoustic resonances, so the part that a piezoelectric strain adds is left out.", "r in pm/V, with its electrons' and its ions' parts in brackets, and x, y and z along a, b and c: r₆₃ = −8.01 (−7.92, −0.09), r₄₁ = −6.74 (−7.50, +0.77), r₁₃ = −0.75 (−0.80, +0.05), r₅₁ = −0.62 (−0.76, +0.14), and symmetry gives the rest.", "The largest coefficient for any polarisation of the light and direction of the field is 8.41 pm/V, for light polarised at θ = 62° from z and φ = 42° from x, and a field at θ = 42° from z and φ = 42° from x. The clamped permittivity along that field is 12.5.", "Of that coefficient, taken as positive, the electrons give +8.81 pm/V and the ions −0.39. The ions' largest parts come from the vibrations at 321 cm⁻¹ (−0.24 pm/V, with its kinetic energy 89% on Si and 10% on Te), 172 cm⁻¹ (+0.21 pm/V, with 50% on Cu and 43% on Te) and 173 cm⁻¹ (+0.18 pm/V, with 51% on Zn and 47% on Te).", "The electrons' refractive index n at low frequency is 3.243 for light polarised across c and 3.332 along it. A field E changes the refractive index n by −n³rE/2.", "The product n³r reaches 293 pm/V, for about the same light and field as r.", "The ratio of n³r to the clamped permittivity along the field reaches 23.5 pm/V, for about the same light and field as r."]}, "run_times": {"this_property": ["r²SCAN DFPT Raman tensors and χ⁽²⁾ with their ground state (8 atoms, 4×4×4 k-mesh, 9×9×9 k-mesh for the density and further k-points of its own for the field's response): 32 min on 16 vCPUs (AMD EPYC).", "r²SCAN+rVV10 finite-difference Γ-point phonons with their ground state (8 atoms, 200 k-points): 1.8 min on 16 vCPUs (AMD EPYC).", "r²SCAN DFPT permittivity and Born charges with their ground state (8 atoms, 200 k-points, further k-points of its own for the field's response): 10 min on 16 vCPUs (Intel Xeon).", "Together these used 12 vCPU-hours."]}}